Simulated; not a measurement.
{"conductor": "Ru (hcp)", "grain_boundary": "asymmetric 61° boundary (1 -1 0 1)/(8 -3 -5 -7)", "series": ["Asymmetric high-angle grain boundaries in Ru (hcp)"], "method_of_the_energies": "Plane-wave PAW DFT in our DFT code, at 0 K, without vibrations or spin–orbit coupling. The periodic cell has 206 atoms, and two boundaries about 15 Å apart, which an inversion makes alike. r²SCAN relaxed its atoms (to 0.015 eV/Å, on a coarser mesh, and without the program's test for saddles) and its third vector. The energies are single points on a mesh of 24 k-points in the whole zone, in a single layer along the normal, with a Gaussian smearing of 0.15 eV extrapolated to none, and with the search for lower electronic states on. Those in PBEsol and RPBE are on r²SCAN's structures, scaled evenly to each method's own bulk volume. The plane waves fade out smoothly around 450 eV in r²SCAN, 450 eV in PBEsol and 450 eV in RPBE. The boundary's energy is the excess over the perfect crystal, on the same k-points in the plane, so that much of their error cancels.", "method_of_the_resistance": "Landauer transmission at zero bias between two semi-infinite perfect crystals, from plane-wave PAW DFT in our DFT code, in r²SCAN, PBEsol and LAK (the meta-GGA of Lebeda, Aschebrock and Kümmel), all on one structure. The junction's potential comes from a slab of 304 atoms, with about 15 Å or more of each crystal, k-points that span 38 Å or more, a Gaussian smearing of 0.1 eV and no search for lower electronic states. Each crystal's potential comes from a bulk run of its own. The plane waves fade out smoothly around 450 eV in r²SCAN, 360 eV in PBEsol and 570 eV in LAK. The conductance per area, G, is averaged over the electrons' energies at 300 K, with the atoms at rest, and is summed over 62 inequivalent k-points in r²SCAN, on a fixed mesh of 12×10. With G₁ and G₂ the perfect crystals' ballistic conductances, the specific resistance is 1/G − (1/G₁ + 1/G₂)/2, a formula that takes the arriving electrons' directions to be randomised. 1 fΩ m² is 10⁻¹⁵ Ω m². The junction is one boundary of the periodic cell, cut midway to the next on each side, and not relaxed again. The program's second, refined self-consistent run was left out.", "structure_found_by": "Learned potentials only proposed the structures. 2 independent searches, and one more from their best, made 2,640 trials on the learned NEP89 and PET-MAD-XS, many with annealing, that varied the grains' slide and the boundary's number of atoms. The learned PET-MAD ranked the best. r²SCAN relaxed 5 candidates, and this is the lowest that ended soundly, as the relaxation's mesh ranked them. No larger repeat was tried, and the search kept the boundary to a layer about 10 Å thick.", "tests": "These tests began from our usual meshes, which have a single layer of k-points along the normal. We tested one randomly drawn high-angle boundary in each of nine conductors, in r²SCAN. Grains about 1.7 times as thick changed the energy by at most 3%. Outside MoSi2, they changed the resistance by 4% in Cu and by under 2% in the rest. In six, 18 Å of each crystal in place of 11, and a finer sum over k-points, each changed the resistance by under 1%. MoSi2's changed by 7% with a longer slab and by 2% with a finer sum. Searches twice as long, from other seeds, changed the energy by at most 1.9% for eight boundaries in elemental metals and eight in compounds, but two of their resistances by 5 and 9%. For one boundary each in CoAl, RhAl, IrAl, NiSi and NiSi2, 22 Å of each crystal in place of 15 changed the resistance by at most 0.4%, though a crystal's potential had strayed by up to 0.5 eV. On 15 ordered grain boundaries in 11 conductors, 25 Å of each crystal in the slab changed the resistance by at most 0.5%. As a second code, SIESTA with TBtrans repeated 21 of our smaller general boundaries and faults in PBEsol, on the same structures and by the same formula. Of those, 9 had guests, and all were drawn at random. Our DFT code's whole resistance differed from SIESTA's by a median 0.9%, and by at most 19%.", "lab_check": "This method missed its lab check. As a share of what measured polycrystals show for each boundary crossed, which is itself uncertain by up to twofold, the median resistance of three to five clean general boundaries was about 110% in Al, 30% in Cu and 30% in Ni. Against less certain measurements it was about 110% in Ag, 50% in Au and 90% in Mo. In Zn the search gave too few boundaries to compare. Earlier studies by this method missed too, as real boundaries in bulk metals resisted more than the calculated ones. These energies haven't been compared with measurements.", "geometry": {"chosen": "At random, from the boundaries with unlike planes on the two sides that fit a small periodic cell, are turned by over 15° and lie over 10° from a symmetric one. It stands for a general boundary, but isn't a draw from a real film's.", "lower grain": {"plane": "(1 -1 0 1)", "along_x": "[-1 -4 5 -3]"}, "upper grain": {"plane": "(8 -3 -5 -7)", "along_x": "[-1 -4 5 -3]"}, "disorientation_deg": 61, "that_smallest_equivalent_rotation's_axis_from_the_boundary's_normal_deg": 90, "largest_strain_of_either_grain_in_the_plane_percent": 0.0, "r²SCAN_lattice_constants_A": [2.704, 2.704, 4.262]}, "doubts": ["Some of these results are doubtful; see the notes after them."], "energy_J_m2": {"r²SCAN": 2.14, "PBEsol": 2.29, "RPBE": 1.95}, "resistance": {"r²SCAN": {"specific_resistance_fOhm_m2": 0.76, "conductance_per_fOhm_m2": 0.73, "perfect_crystal's_ballistic_conductance_per_fOhm_m2": {"lower grain": 1.62, "upper grain": 1.65}, "percent_of_channels_reflected": {"lower grain": 55.0, "upper grain": 55.9}, "percent_that_must_reflect_for_want_of_a_channel_at_the_same_wavevector_of_this_cell": {"lower grain": 2.0, "upper grain": 4.0}, "change_in_the_resistance_on_every_other_k_point_percent": -0.4}, "PBEsol": {"specific_resistance_fOhm_m2": 0.761, "conductance_per_fOhm_m2": 0.7279, "perfect_crystal's_ballistic_conductance_per_fOhm_m2": {"lower grain": 1.61, "upper grain": 1.65}, "percent_of_channels_reflected": {"lower grain": 54.9, "upper grain": 55.8}, "percent_that_must_reflect_for_want_of_a_channel_at_the_same_wavevector_of_this_cell": {"lower grain": 2.0, "upper grain": 4.0}, "change_in_the_resistance_on_every_other_k_point_percent": -0.4}, "LAK": {"specific_resistance_fOhm_m2": 0.768, "conductance_per_fOhm_m2": 0.7266, "perfect_crystal's_ballistic_conductance_per_fOhm_m2": {"lower grain": 1.63, "upper grain": 1.66}, "percent_of_channels_reflected": {"lower grain": 55.3, "upper grain": 56.2}, "percent_that_must_reflect_for_want_of_a_channel_at_the_same_wavevector_of_this_cell": {"lower grain": 2.0, "upper grain": 4.0}, "change_in_the_resistance_on_every_other_k_point_percent": -0.4}}, "its_range_across_methods_as_percent_of_their_mean": 1.0, "resistivity_that_one_such_boundary_across_a_line_every_10_nm_would_add_uOhm_cm": {"r²SCAN": 7.6, "PBEsol": 7.61, "LAK": 7.68}, "resistance_over_that_of_a_wall_that_scatters_every_electron_at_random": {"r²SCAN": 1.2, "PBEsol": 1.2, "LAK": 1.3}, "copper_by_the_same_methods": {"of": "the mean of six asymmetric high-angle grain boundaries", "specific_resistance_fOhm_m2": {"r²SCAN": 0.185, "PBEsol": 0.184, "LAK": 0.19}, "this_one's_over_that": {"r²SCAN": 4.1, "PBEsol": 4.1, "LAK": 4.0}}, "another_form_of_this_boundary": {"about": "In r²SCAN, the highest form on which one of the searches ended, as the relaxation's mesh ranked them.", "energy_J_m2": 2.16, "specific_resistance_fOhm_m2": 0.707}, "the_boundary": {"about": "In r²SCAN, against the perfect crystal with as many atoms. An atom is disturbed if its dozen or so nearest neighbours lie, as a root mean square, over 0.26 Å from their places on either side.", "repeat's_area_A2": 92.1, "excess_volume_A3_per_A2": 0.29, "disturbed_atoms_per_nm2": 38.0, "thickness_of_their_layer_A": 5.7, "change_in_pairs_within_3.24_A_per_nm2": {"Ru–Ru": -14.1}, "shortest_distances_A": {"Ru–Ru": {"here": 2.36, "in_the_bulk": 2.64}}, "roomiest_hole's_distance_to_its_atoms_A": {"here": 2.19, "in_the_bulk": 1.89}}, "structure": {"repeat_in_the_plane_A": [[8.3278, 0.0, 0.0], [1.2899, 11.054, 0.0]], "lower_crystal": {"fills_the_heights_below_A": 0.0, "vectors_A": [[-2.1951, 1.5791, 0.0], [-3.9376, -3.1583, 0.0], [1.7561, 0.1258, 2.0524]], "atoms_A": [["Ru", 7.543, 5.854, -3.25], ["Ru", 6.891, 4.948, -0.855]]}, "atoms_between_A": [["Ru", 2.728, 6.115, 0.819], ["Ru", 6.651, 9.267, 0.851], ["Ru", 4.918, 4.527, 0.853], ["Ru", 0.977, 1.364, 0.858], ["Ru", 4.482, 10.844, 0.86], ["Ru", 7.121, 2.929, 0.861], ["Ru", 8.87, 7.696, 0.867], ["Ru", 4.254, 8.239, 1.184], ["Ru", 8.648, 5.068, 1.187], ["Ru", 2.496, 3.495, 1.189], ["Ru", 6.89, 0.323, 1.189], ["Ru", 6.464, 6.667, 1.191], ["Ru", 4.725, 1.91, 1.206], ["Ru", 2.068, 9.827, 1.218], ["Ru", 2.742, 1.499, 2.84], ["Ru", 4.459, 6.238, 2.867], ["Ru", 6.682, 4.619, 2.878], ["Ru", 8.406, 9.404, 2.914], ["Ru", 0.539, 3.072, 2.923], ["Ru", 2.323, 7.834, 2.936], ["Ru", 6.252, 10.991, 2.984], ["Ru", 2.068, 5.202, 3.204], ["Ru", 5.992, 8.384, 3.248], ["Ru", 8.27, 6.789, 3.251], ["Ru", 3.857, 9.914, 3.266], ["Ru", 4.262, 3.617, 3.267], ["Ru", 0.281, 0.475, 3.276], ["Ru", 6.46, 2.025, 3.331], ["Ru", 6.275, 6.345, 4.734], ["Ru", 1.832, 9.504, 4.917], ["Ru", 2.277, 3.221, 4.966], ["Ru", 8.435, 4.751, 5.009], ["Ru", 2.048, 0.641, 5.074], ["Ru", 6.697, 0.065, 5.113], ["Ru", 4.079, 7.942, 5.119], ["Ru", 4.523, 1.582, 5.153], ["Ru", 3.748, 5.351, 5.197], ["Ru", 6.049, 3.714, 5.217], ["Ru", 1.696, 6.863, 5.279], ["Ru", 7.734, 8.544, 5.316], ["Ru", 5.583, 10.017, 5.342], ["Ru", 8.243, 2.161, 5.499], ["Ru", 8.045, 6.58, 6.845], ["Ru", 4.212, 3.576, 6.902], ["Ru", 5.436, 6.127, 6.933], ["Ru", 3.401, 10.128, 6.964], ["Ru", 1.585, 4.632, 7.151], ["Ru", 2.47, 1.815, 7.162], ["Ru", 1.401, 8.499, 7.261], ["Ru", 6.335, 1.683, 7.308], ["Ru", 7.286, 4.184, 7.441], ["Ru", 5.762, 10.956, 7.695], ["Ru", 5.092, 8.426, 7.747], ["Ru", 3.068, 6.536, 7.926], ["Ru", 9.433, 10.811, 8.295], ["Ru", 0.433, 2.302, 8.296], ["Ru", 7.513, 8.948, 8.487], ["Ru", 6.838, 6.38, 8.942], ["Ru", 4.866, 4.682, 9.032], ["Ru", 4.21, 2.1, 9.046], ["Ru", 2.267, 0.336, 9.262], ["Ru", 2.925, 8.843, 9.269], ["Ru", 0.944, 7.095, 9.449], ["Ru", 8.643, 4.551, 9.623], ["Ru", 5.984, 0.299, 9.756], ["Ru", 6.614, 2.852, 9.788], ["Ru", 5.31, 9.604, 10.072], ["Ru", 4.64, 7.041, 10.11], ["Ru", 2.701, 5.282, 10.314], ["Ru", 2.052, 2.7, 10.448], ["Ru", 8.368, 0.97, 10.625], ["Ru", 9.025, 9.475, 10.649], ["Ru", 7.06, 7.762, 11.006], ["Ru", 6.423, 5.135, 11.097], ["Ru", 4.435, 3.407, 11.3], ["Ru", 3.788, 0.842, 11.341], ["Ru", 3.09, 10.139, 11.546], ["Ru", 2.445, 7.59, 11.595], ["Ru", 8.822, 5.875, 11.881], ["Ru", 8.168, 3.3, 11.889], ["Ru", 6.202, 1.56, 12.131], ["Ru", 6.837, 10.074, 12.176], ["Ru", 4.861, 8.313, 12.422], ["Ru", 4.201, 5.756, 12.471], ["Ru", 2.241, 4.012, 12.729], ["Ru", 1.595, 1.453, 12.743], ["Ru", 9.247, 10.759, 13.003], ["Ru", 8.594, 8.203, 13.069], ["Ru", 6.615, 6.452, 13.329], ["Ru", 5.965, 3.876, 13.397], ["Ru", 4.0, 2.143, 13.626], ["Ru", 4.638, 10.635, 13.657], ["Ru", 2.67, 8.895, 13.903], ["Ru", 2.017, 6.336, 13.959], ["Ru", 8.372, 4.587, 14.199], ["Ru", 7.721, 2.019, 14.239], ["Ru", 5.756, 0.291, 14.486], ["Ru", 6.396, 8.794, 14.528], ["Ru", 4.424, 7.041, 14.776], ["Ru", 3.774, 4.484, 14.829], ["Ru", 1.801, 2.733, 15.059], ["Ru", 1.153, 0.168, 15.11], ["Ru", 8.8, 9.479, 15.362], ["Ru", 8.148, 6.924, 15.422]], "upper_crystal": {"fills_the_heights_above_A": 15.539, "vectors_A": [[-8.3278, 0.0, 0.0], [-1.2899, -11.054, 0.0], [-2.6205, -4.3042, 0.2932]], "atoms_A": [["Ru", 0.472, 9.481, 15.368], ["Ru", -0.18, 6.922, 15.417]]}}, "notes_on_the_results": {"doubts": ["In r²SCAN another form, within 0.02 J/m² of this one, resists 7% less."]}, "run_times": ["r²SCAN relaxation of the bulk, in our DFT code (2 atoms): 11 s on 16 vCPUs (AMD EPYC).", "search for the boundary's low forms, on the learned potentials NEP89, PET-MAD-XS and PET-MAD, 3 runs: 1,873 to 1,941 s each on 32 vCPUs (AMD EPYC, Intel Xeon).", "r²SCAN relaxation of a form of the boundary, in our DFT code, 5 runs (202 to 208 atoms): 14 to 20 s each on one H100.", "r²SCAN single points of the grains' perfect crystals, in our DFT code, 2 runs (2 atoms): 8 to 15 s each on one H100.", "r²SCAN single point of the bicrystal, in our DFT code, 2 runs (206 to 208 atoms): 68 to 73 s each on one H100.", "PBEsol relaxation of the bulk, in our DFT code (2 atoms): 8 s on 16 vCPUs (AMD EPYC).", "PBEsol single point of the bicrystal, in our DFT code (206 atoms): 33 s on one H100.", "PBEsol single points of the grains' perfect crystals, in our DFT code (2 atoms): 16 s on one H100.", "RPBE relaxation of the bulk, in our DFT code (2 atoms): 9 s on 16 vCPUs (AMD EPYC).", "RPBE single point of the bicrystal, in our DFT code (206 atoms): 44 s on one H100.", "RPBE single points of the grains' perfect crystals, in our DFT code (2 atoms): 10 s on one H100.", "r²SCAN transmission in our DFT code, 2 runs (304 atoms): 243 to 246 s each on one H100.", "PBEsol transmission in our DFT code (304 atoms): 203 s on one H100.", "LAK transmission in our DFT code (304 atoms): 296 s on one H100."]}